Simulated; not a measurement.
{"formula": "BaAlH5", "space_group": "Pna2_1", "property": "quasiparticle band gap", "method": {"name": "G₀W₀ from r²SCAN, without phonons or spin–orbit coupling, but for the values that name the coupling", "program": "dft", "known_error": "In our tests on 44 semiconductors without heavy atoms, none an oxide, G₀W₀ from r²SCAN missed the measured band gap by 0.15 eV on average, and was more often too wide."}, "notes": ["For the gap with spin–orbit coupling, each band edge is moved as the coupling moves it in r²SCAN.", "Excitons absorb light below this gap: by some tens of meV in a covalent semiconductor, by up to several tenths of an eV in an oxide, and by 1 to 4 eV where molecular ions or separate groups, such as NO₂⁻ or VO₄³⁻, hold them.", "The DFT code gives the quasiparticle levels, and our own scripts extrapolate them in plane waves and k-points and interpolate them onto a denser mesh of k-points.", "Coordinates of k are in the reciprocal axes of the conventional cell."], "values": {"band_gap_eV": 4.72, "gap_type": "indirect", "valence_top_at": "near k = (0, 0, 0.4)", "conduction_bottom_at": "near k = (0.47, 0.26, 0.1)", "least_direct_gap_eV": 4.88, "least_direct_gap_at": "near k = (0, 0, 0.4)", "numerical_error_eV": 0.06, "quasiparticle_weight_at_valence_top": 0.79, "quasiparticle_weight_at_conduction_bottom": 0.82, "gap_between_the_same_states_in_r²SCAN_eV": 3.18, "gap_between_the_same_states_with_bare_exchange_eV": 10.1, "band_gap_with_spin_orbit_eV": 4.72, "least_direct_gap_with_spin_orbit_eV": 4.88}, "structure": {"cell": {"a": 9.171, "b": 7.039, "c": 5.084}, "sites": [["Ba", "4a", 0.1864, 0.1549, 0], ["Al", "4a", 0.0409, 0.6535, 0.0264], ["H", "4a", 0.0078, 0.5524, 0.3473], ["H", "4a", 0.0781, 0.7865, 0.7534], ["H", "4a", 0.0843, 0.8421, 0.2308], ["H", "4a", 0.1406, 0.3038, 0.5219], ["H", "4a", 0.2062, 0.5436, 0.0408]], "relaxed_in": "r²SCAN", "starting_structure": "a calculated one from the Materials Project"}, "ground_state": {"method": "r²SCAN", "program": "dft", "energy_above_hull_meV_per_atom": 0, "band_gap_eV": 3.18, "magnetic_order": "none"}, "notes_on_the_results": {"notes": ["On 18 k-points, with the screening and the empty bands cut off at 100 eV, G₀W₀'s gap is an unconverged 4.54 eV. Extrapolating the mesh, from 8 and 18 points, changes that by 0.00 eV. Extrapolating the basis, by runs with harder PAW files and cutoffs of up to 260 eV on a coarser mesh, and by a remainder that is fitted to higher cutoffs in small cells, changes it by +0.18 eV. An edge lies between the mesh's points, where the correction is interpolated. The numerical error is about ±0.06 eV, mostly from the basis.", "Spin–orbit coupling changes r²SCAN's gap by under 0.02 eV."]}, "run_times": {"this_property": ["G₀W₀@r²SCAN quasiparticle energies with their ground state, 5 runs (28 atoms): from 24 s (2 k-points, 781 bands, 100 eV screening cutoff) to 3.1 min (18 k-points, 781 bands, 100 eV screening cutoff) on 4 vCPUs (Intel Xeon), summing to 7.4 min.", "G₀W₀@r²SCAN quasiparticle energies with their ground state (28 atoms, 2 k-points, 3,177 bands, 260 eV screening cutoff): 41 s on 16 vCPUs (AMD EPYC).", "r²SCAN single point with band energies, 2 runs (28 atoms, 36 k-points): 10 s (bands at 7 k-points) and 13 s (bands at 2 k-points) on 4 vCPUs.", "r²SCAN+SOC single point with band energies (28 atoms, 36 k-points, with a search for the band edges over many further k-points): 4 s on one H100 GPU.", "Together these used 42 vCPU-minutes and 4 s of an H100."]}}